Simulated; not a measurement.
{"formula": "GaAlSb2", "space_group": "P-4m2", "property": "a dopant's or impurity's charge states, levels and formation energy", "of": {"defect": "Ti on Ga's site"}, "series": ["Guests on Ga's site in GaAlSb2 (P-4m2)", "Ti on Ga's site in different crystals"], "results": {"r²SCAN+rVV10": {"method": {"name": "r²SCAN+rVV10 supercell at one k-point, searched from several starting structures in PBEsol, corrected for its size, and set against HSE06's band edges, with the energies of the states that are stable or nearly so from a larger supercell of 96 atoms at four k-points", "program": "VASP 6.6.1 for the supercells and the alignment of the band edges, and our DFT code for the host's permittivities, gap in HSE06 and competing phases, with our own scripts for the search, the relaxations and the size correction", "known_error": "As it's run here, against 45 measured levels of 3d metals on a site (19 in Si or Ge), this method was 0.21 eV off on average, or 17% of the gap (101% at worst), and mostly too high, where guessing mid-gap is 24% off. Any that it didn't find in the gap (8) count as at its edge. That missed our pass mark, since it often mistook the change from one guest to another. As it's run here, 30 levels of 3d metals were 0.19 eV from measured ones on average, or 22% of their mean depth, and mostly too high. Any that it didn't find in the gap (1) count as at its edge. The tests of the method as it's run here weren't blind: the calculation, and our rules for which values count, were refined after results on those cases had been seen, though nothing was fitted to them. With earlier builds and no larger supercell, a blind test passed our mark on 28 levels of Ti to Cu, nearly all in tetrahedral semiconductors, whose depths were 0.18 eV from measured ones on average (21% of the mean depth), though both in gaps of over 3.5 eV were 0.8 eV too high. Formation energies were checked only for 8 interstitial 3d metals in Si, and were 0.43 eV (16%) from measured ones on average, and mostly too low.", "formation_energies": "They are VASP's, all lowered by 0.05 eV, which is our DFT code's difference from it on single points at a charge of 0, each with its own elements. That is because VASP's PAW files here are lighter."}, "values": {"host_band_gap_in_HSE06_eV": 1.09, "stable_charges": [1, 0, -1], "transition_levels": [{"charges": "+1/0", "above_valence_band_eV": 0.29, "below_conduction_band_eV": 0.8}, {"charges": "0/-1", "above_valence_band_eV": 0.85, "below_conduction_band_eV": 0.24}], "formation_energy_with_fermi_level_at_valence_band_top_eV": {"+1": 1.39, "0": 1.68, "-1": 2.53, "-2": 4.53}, "formation_energy_with_fermi_level_in_mid_gap_eV": 1.68, "growth_for_these_energies": {"favours_the_defect": "most", "chemical_potentials_from_elements_at_0_K_eV": {"Ti": -1.04, "Ga": -0.25}, "in_equilibrium_with": ["solid GaSb from the Materials Project", "solid TiSb₂ from the Materials Project", "solid TiGa₂ from the Materials Project"]}, "unpaired_electrons": {"+1": 0, "0": 1, "-1": 2}, "capture_of_a_carrier": {"check_of_the_relaxation_energy": {"method": "r²SCAN+rVV10 in VASP, on its own structures, corrected for each cell's size", "in_the_first_supercell_at_one_k_point_eV": 0.06, "in_96_atoms_with_four_k_points_eV": 0.06}, "charge_before": 1, "captures": "electron", "zero_phonon_line_eV": 0.8, "relaxation_energy_eV": 0.06, "mean_phonon_energy_meV": null, "huang_rhys_factor": null, "classical_barrier_to_nonradiative_capture_eV": null, "emission_peak_if_radiative_eV": 0.74, "emission_width_at_300_K_eV": 0.13}}, "bader_charges": {"method": "Bader's partition of r²SCAN+rVV10's density in our DFT code, on VASP's structures and spins, in units of e. They are usually much smaller than formal charges.", "by_the_cell's_charge": {"+1": {"guest": 1.37, "atom_that_it_replaces": 0.4, "nearest_neighbours": [{"element": "Sb", "count": 4, "mean_charge": -1.28, "in_the_perfect_crystal": -1.12}]}, "0": {"guest": 1.31, "atom_that_it_replaces": 0.4, "nearest_neighbours": [{"element": "Sb", "count": 4, "mean_charge": -1.35, "in_the_perfect_crystal": -1.12}]}, "−1": {"guest": 1.16, "atom_that_it_replaces": 0.4, "nearest_neighbours": [{"element": "Sb", "count": 4, "mean_charge": -1.41, "in_the_perfect_crystal": -1.12}]}}}, "second_code": {"method": "Our DFT code repeated the stable states in r²SCAN+rVV10 as single points on VASP's structures and spins, with its own PAW files and its own energies of the elements. It then searched each for a lower electronic state, with the spin free and the atoms held. The structures, the band edges, any change in a larger supercell and any hydrogen-like estimate are taken from the first calculation, so those aren't checked.", "levels_above_valence_band": {"(+1/0)": {"VASP_eV": 0.29, "dft_eV": 0.27, "difference_as_percent_of_the_gap": -1.9}, "(0/−1)": {"VASP_eV": 0.85, "dft_eV": 0.85, "difference_as_percent_of_the_gap": 0.2}}, "formation_energy_from_the_elements_in_mid_gap": {"VASP_eV": 0.94, "dft_eV": 0.89, "difference_as_percent": -5.1}, "search_by_charge": {"+1": "It found no state more than 0.05 eV lower.", "0": "It found no state more than 0.05 eV lower.", "−1": "It found no state more than 0.05 eV lower."}}, "g0w0": {"method": "Our DFT code ran G₀W₀ from r²SCAN, without spin–orbit coupling, on the host's own cell, with a k-mesh of 5×5×3, and on the defect's closed shells, with the supercell's 48 sites and one k-point. A closed shell's quasiparticle gives the level with the atoms held, and our own code corrects that for the cell's size, taking its charge as a point. VASP's energy of the relaxation that follows is added where an electron leaves, and subtracted where one arrives. A level that takes several electrons at once is the mean of its steps. These levels weren't converged in the cell's size or checked against measurements, and a d or f level can depend strongly on the functional from which G₀W₀ starts.", "host's_gap_eV": 1.2, "levels": {"(+1/0)": {"r²SCAN+rVV10's_level_as_percent_of_HSE06's_gap": 27, "G₀W₀'s_level_above_its_valence_band_eV": 0.52, "as_percent_of_its_gap": 43, "steps": [{"from_charge": 1, "to_charge": 0, "G₀W₀'s_level_with_the_atoms_held_eV": 0.59, "r²SCAN+rVV10's_relaxation_energy_eV": 0.06, "change_in_a_larger_supercell_eV": -0.01}]}}}}, "HSE06": {"method": {"name": "HSE06 supercell at one k-point, with the atoms relaxed from where r²SCAN+rVV10 left them after a search in PBEsol, and corrected for its size, with r²SCAN+rVV10's changes of energy in a larger supercell of 96 atoms at four k-points", "program": "Our DFT code, after the semilocal runs in VASP 6.6.1, with our own scripts for the search, the relaxations and the size correction", "known_error": "As it's run here, against 45 measured levels of 3d metals on a site (19 in Si or Ge), this method was 0.18 eV off on average, or 16% of the gap (101% at worst), where guessing mid-gap is 24% off. Any that it didn't find in the gap (7) count as at its edge. That missed our pass mark, since it often mistook the change from one guest to another. As it's run here, 30 levels of 3d metals were 0.18 eV from measured ones on average, or 21% of their mean depth. Any that it didn't find in the gap (5) count as at its edge. The tests of the method as it's run here weren't blind: the calculation, and our rules for which values count, were refined after results on those cases had been seen, though nothing was fitted to them."}, "values": {"host_band_gap_eV": 1.09, "stable_charges": [0, -1], "transition_levels": [{"charges": "0/-1", "above_valence_band_eV": 0.71, "below_conduction_band_eV": 0.38}], "capture_of_a_carrier": {"check_of_the_relaxation_energy": {"method": "r²SCAN+rVV10 in VASP, on its own structures, corrected for each cell's size", "in_the_first_supercell_at_one_k_point_eV": 0.06, "in_96_atoms_with_four_k_points_eV": 0.06}, "charge_before": -1, "captures": "hole", "zero_phonon_line_eV": 0.71, "relaxation_energy_eV": 0.08, "mean_phonon_energy_meV": null, "huang_rhys_factor": null, "classical_barrier_to_nonradiative_capture_eV": null, "emission_peak_if_radiative_eV": 0.63, "emission_width_at_300_K_eV": 0.15}}}, "DD-RSH-CAM": {"method": {"name": "DD-RSH-CAM supercell at one k-point, with the atoms relaxed from where r²SCAN+rVV10 left them after a search in PBEsol, and corrected for its size, with r²SCAN+rVV10's changes of energy in a larger supercell of 96 atoms at four k-points", "program": "Our DFT code, after the semilocal runs in VASP 6.6.1, with our own scripts for the search, the relaxations and the size correction", "known_error": "As it's run here, against 42 measured levels of 3d metals on a site (19 in Si or Ge), this method was 0.23 eV off on average, or 19% of the gap (89% at worst), where guessing mid-gap is 24% off. Any that it didn't find in the gap (7) count as at its edge. That missed our pass mark, since it often mistook the change from one guest to another. It gave no value for 3 more. As it's run here, 27 levels of 3d metals were 0.44 eV from measured ones on average, or 51% of their mean depth. We count that as a miss. Any that it didn't find in the gap (7) count as at its edge. It gave no value for 3 more, which may be the harder ones. The tests of the method as it's run here weren't blind: the calculation, and our rules for which values count, were refined after results on those cases had been seen, though nothing was fitted to them."}, "values": {"host_band_gap_eV": 1.16, "stable_charges": [0, -1], "transition_levels": [{"charges": "0/-1", "above_valence_band_eV": 0.59, "below_conduction_band_eV": 0.57}], "capture_of_a_carrier": {"check_of_the_relaxation_energy": {"method": "r²SCAN+rVV10 in VASP, on its own structures, corrected for each cell's size", "in_the_first_supercell_at_one_k_point_eV": 0.06, "in_96_atoms_with_four_k_points_eV": 0.06}, "charge_before": -1, "captures": "hole", "zero_phonon_line_eV": 0.59, "relaxation_energy_eV": 0.09, "mean_phonon_energy_meV": null, "huang_rhys_factor": null, "classical_barrier_to_nonradiative_capture_eV": null, "emission_peak_if_radiative_eV": 0.51, "emission_width_at_300_K_eV": 0.16}}}}, "agreement": "The functionals r²SCAN+rVV10, HSE06 and DD-RSH-CAM agree that this defect can turn negative (an acceptor level), but not on whether it can also turn positive (a donor level): in r²SCAN+rVV10 it is stable at a charge of +1, 0 and −1; in HSE06 and DD-RSH-CAM at 0 and −1. A level counts here however deep it is, and needn't dope the crystal. The one level that can be compared is (0/−1): r²SCAN+rVV10, HSE06 and DD-RSH-CAM put it 78%, 65% and 51% of the way up their gaps, and differ by 27% of the gap. These results aren't independent: the hybrids start from r²SCAN+rVV10's structures and spins, or from each other's, and try no other charge, and r²SCAN+rVV10 takes HSE06's band edges.", "formation_energy_from_the_elements_in_mid_gap": {"about": "The guest comes from its element at 0 K, and any atom that it replaces returns to its own, so no compound limits their chemical potentials. The Fermi level is in the middle of HSE06's gap, and each method has its own lowest charge there. The elements have r²SCAN's structures and magnetic orders in each method, but for weak moments and moves worth under 0.05 eV, and any change that r²SCAN found in a larger supercell is added in each. Unless it's noted otherwise, the r²SCAN and rev-vdW-DF2 values are VASP's, shifted by our DFT code's difference from it on single points in r²SCAN. The HSE06 value comes from the same code and supercells as its levels, with no dispersion forces. The rev-vdW-DF2 value comes from single points in VASP on r²SCAN's structures and spins, at each charge within 0.5 eV of the lowest in r²SCAN. HSE06's and rev-vdW-DF2's formation energies haven't been checked against measurements. HSE06's value rests on elemental Ti, and a hybrid is poorly suited to a metal with partly filled d bands.", "r²SCAN+rVV10": {"program": "VASP, shifted towards our DFT code", "charge": 0, "energy_eV": 0.89}, "HSE06": {"program": "our DFT code", "charge": 0, "energy_eV": 0.75, "by_charge_with_fermi_level_at_valence_band_top_eV": {"0": 0.75, "−1": 1.47}}, "rev-vdW-DF2": {"program": "VASP, shifted towards our DFT code", "charge": 0, "energy_eV": 1.12}, "agreement": {"on_the_sign": "they agree", "spread_eV": 0.37, "spread_as_percent_of_the_mean_size": 40}}, "explaining_quantities": {"about": "These are for the first supercell, and the charges that came out stable, except those whose energy is only an estimate. Each functional relaxes from the last one's structure, and stops once it's predicted to gain under 8 meV more (16 in r²SCAN, after its first step), so distances may be a few hundredths of an Å off its own minimum, or still the last one's. One k-point can split bonds that should be equal, by as much as 6% for a soft centre in a narrow gap, and so a splitting of that size doesn't show a real distortion. A guest's move off its site may be false too. Orbitals are Kohn–Sham ones at the supercell's one k-point, which misses the band edges, and count from that functional's own valence-band top with no correction for the cell's charge, so they aren't transition levels. The nearest atoms needn't all be bonded.", "host_band_edges_on_r²SCAN+rVV10's_structure_with_the_mean_potentials_aligned": {"r²SCAN+rVV10": {"valence_band_top_eV": 0.0, "conduction_band_bottom_eV": 0.73}, "HSE06": {"valence_band_top_eV": -0.23, "conduction_band_bottom_eV": 0.86}}, "host_static_permittivity_in_r²SCAN_principal_values": [13.6, 13.6, 13.6], "r²SCAN+rVV10": {"moments_and_shares": "within VASP's atomic spheres", "nearest_atoms_of_the_replaced_atom_Å": {"Sb": [2.65, 2.65, 2.65, 2.65]}, "by_charge": {"+1": {"nearest_atoms_Å": {"Sb": [2.69, 2.69, 2.69, 2.7]}, "guest_off_its_site_Å": 0.06, "largest_move_of_a_host_atom_Å": 0.09, "the_cell's_moment_μB": 0, "highest_filled_orbital": {"eV": -0.33, "percent_on_the_guest": 11}, "lowest_empty_orbital": {"eV": 0.44, "percent_on_the_guest": 83}}, "0": {"nearest_atoms_Å": {"Sb": [2.71, 2.71, 2.72, 2.72]}, "guest_off_its_site_Å": 0.04, "largest_move_of_a_host_atom_Å": 0.1, "the_cell's_moment_μB": 1, "moment_on_the_guest_μB": 0.92, "highest_filled_orbital": {"eV": 0.04, "percent_on_the_guest": 83}, "lowest_empty_orbital": {"eV": 0.64, "percent_on_the_guest": 88}}, "-1": {"nearest_atoms_Å": {"Sb": [2.73, 2.73, 2.74, 2.74]}, "guest_off_its_site_Å": 0.02, "largest_move_of_a_host_atom_Å": 0.1, "the_cell's_moment_μB": 2, "moment_on_the_guest_μB": 1.48, "highest_filled_orbital": {"eV": 0.55, "percent_on_the_guest": 88}, "lowest_empty_orbital": {"eV": 1.43, "percent_on_the_guest": 33}}}}, "HSE06": {"moments_and_shares": "Hirshfeld's and Voronoi's, in our DFT code", "nearest_atoms_of_the_replaced_atom_Å": {"Sb": [2.65, 2.65, 2.66, 2.66]}, "by_charge": {"0": {"nearest_atoms_Å": {"Sb": [2.72, 2.72, 2.73, 2.73]}, "guest_off_its_site_Å": 0.04, "largest_move_of_a_host_atom_Å": 0.09, "the_cell's_moment_μB": 1, "moment_on_the_guest_μB": 1.0, "highest_filled_orbital": {"eV": -0.27, "percent_on_the_guest": 4}, "lowest_empty_orbital": {"eV": 1.32, "percent_on_the_guest": 62}}, "-1": {"nearest_atoms_Å": {"Sb": [2.74, 2.75, 2.75, 2.75]}, "guest_off_its_site_Å": 0.01, "largest_move_of_a_host_atom_Å": 0.11, "the_cell's_moment_μB": 2, "moment_on_the_guest_μB": 1.69, "highest_filled_orbital": {"eV": 0.05, "percent_on_the_guest": 66}, "lowest_empty_orbital": {"eV": 1.84, "percent_on_the_guest": 4}}}}, "DD-RSH-CAM": {"moments_and_shares": "Hirshfeld's and Voronoi's, in our DFT code", "nearest_atoms_of_the_replaced_atom_Å": {"Sb": [2.66, 2.66, 2.66, 2.66]}, "by_charge": {"0": {"nearest_atoms_Å": {"Sb": [2.72, 2.72, 2.73, 2.73]}, "guest_off_its_site_Å": 0.04, "largest_move_of_a_host_atom_Å": 0.1, "the_cell's_moment_μB": 1, "moment_on_the_guest_μB": 1.04, "highest_filled_orbital": {"eV": -0.25, "percent_on_the_guest": 4}, "lowest_empty_orbital": {"eV": 1.42, "percent_on_the_guest": 46}}, "-1": {"nearest_atoms_Å": {"Sb": [2.76, 2.76, 2.77, 2.77]}, "guest_off_its_site_Å": 0.01, "largest_move_of_a_host_atom_Å": 0.12, "the_cell's_moment_μB": 2, "moment_on_the_guest_μB": 1.75, "highest_filled_orbital": {"eV": -0.15, "percent_on_the_guest": 4}, "lowest_empty_orbital": {"eV": 1.85, "percent_on_the_guest": 4}}}}}, "structure": {"host": {"relaxed_in": "r²SCAN+rVV10", "relaxed_by": "our DFT code", "cell": {"a": 4.338, "c": 6.129}, "sites": [["Ga", "1a", 0, 0, 0], ["Al", "1c", 0.5, 0.5, 0.5], ["Sb", "2g", 0, 0.5, 0.2487]], "starting_structure": "an ordered model of a disordered alloy, made by putting other elements into a structure from the Materials Project or the Crystallography Open Database and relaxing it with the learned potential PET-OMat"}, "defect_in_r²SCAN+rVV10": {"supercell_vectors_Å": [[-4.338, -8.677, -6.129], [4.338, -8.677, 6.129], [-8.677, 4.338, 6.129]], "the_16_nearest_atoms_from_the_guest_by_charge_Å": {"+1": [["Sb", 2.18, -0.01, -1.57], ["Sb", 0.0, -2.25, 1.47], ["Sb", 0.01, 2.25, 1.49], ["Sb", -2.2, -0.01, -1.57], ["Al", -2.18, 2.16, 3.03], ["Al", 2.19, -2.18, 3.02], ["Al", 2.2, 2.17, 3.02], ["Al", -2.19, -2.19, 3.03], ["Ga", 4.37, -0.02, -0.02], ["Al", -2.16, 2.18, -3.13], ["Ga", -4.38, -0.01, -0.02], ["Ga", 0.01, 4.39, -0.1], ["Al", 2.17, 2.17, -3.13], ["Al", -2.16, -2.19, -3.14], ["Al", 2.17, -2.2, -3.13], ["Ga", 0.01, -4.41, -0.1]], "0": [["Sb", 0.01, 2.25, 1.51], ["Sb", 0.01, -2.26, 1.51], ["Sb", -2.22, -0.02, -1.57], ["Sb", 2.22, -0.02, -1.56], ["Al", -2.17, 2.17, 3.04], ["Al", -2.17, -2.2, 3.04], ["Al", 2.19, 2.18, 3.04], ["Al", 2.19, -2.19, 3.04], ["Al", -2.17, 2.15, -3.11], ["Ga", 0.0, 4.37, -0.06], ["Al", 2.19, 2.15, -3.11], ["Ga", -4.38, -0.02, -0.03], ["Al", -2.17, -2.18, -3.12], ["Ga", 4.38, -0.02, -0.03], ["Al", 2.19, -2.18, -3.11], ["Ga", 0.02, -4.38, -0.05]], "-1": [["Sb", 0.01, 2.23, 1.58], ["Sb", 0.01, -2.23, 1.58], ["Sb", -2.22, -0.02, -1.6], ["Sb", 2.23, 0.0, -1.59], ["Ga", -0.01, 4.32, 0.0], ["Ga", 0.02, -4.34, 0.01], ["Ga", -4.35, -0.02, -0.04], ["Al", -2.16, 2.19, 3.07], ["Ga", 4.35, 0.0, -0.02], ["Al", 2.17, -2.21, 3.08], ["Al", -2.16, -2.21, 3.08], ["Al", -2.2, 2.15, -3.09], ["Al", 2.18, 2.21, 3.08], ["Al", 2.21, 2.16, -3.1], ["Al", 2.2, -2.17, -3.1], ["Al", -2.2, -2.18, -3.1]]}}}, "notes": {"on all the methods": ["Charges from +1 to −3 were calculated, in a supercell of 48 atoms whose images lie 11.5 Å apart. There, at one mean-value k-point, away from Γ, VASP relaxed 35 defect structures with PBEsol, and then, with r²SCAN+rVV10, the best at each charge that the defect held. A relaxation stops, often at its first step in the second functional, once it is predicted to gain under 4 meV more in the first or 8 meV in the second (16 after its first step), and that gain is counted. One that runs out of steps may have up to 50 meV left. The size correction (after Kumagai and Oba) uses a static permittivity of 13.6. Of the structures in PBEsol, 12 began from random distortions, at charges of +1, 0 and −1. Where PBEsol left other forms near the best there, the lowest few were relaxed in r²SCAN+rVV10 too. That stage found no clearly lower state that is counted.", "Only the nearest neighbours are listed, so longer bonds may be left out.", "Every value leaves out spin–orbit coupling, which in r²SCAN+rVV10 narrows the host's gap by 0.21 eV (28%).", "The host was relaxed with its symmetry kept. On a coarser k-mesh that both codes took, VASP's gap with the supercell's PAW files differs from our DFT code's in HSE06 by +0.032 eV (+2.9%), and in DD-RSH-CAM by +0.132 eV (+11.2%). The conduction-band bottom is set by our DFT code's gap, so depths below it from VASP's cells would change by as much against VASP's own.", "DD-RSH-CAM's share of exact exchange comes from the electronic permittivity in r²SCAN, and wasn't made self-consistent. Fitted to the screening in the random-phase approximation on r²SCAN's bands, its inverse range is 1.15 Å⁻¹.", "The search can still miss a lower structure. In 91 settled defects of a random sample, twelve further random starting structures at each charge that they held lowered the least energy at some Fermi level by over 0.1 eV in 11, in r²SCAN's first supercell. The median of those falls was 0.4 eV (17% of the gap), and the largest 1.9 eV. Counting unstable charges too, 27 of 424 states fell by over 0.1 eV. This record's values include no such further random structures.", "To scale any error here, 0.1 eV is 9.1% of this crystal's gap in HSE06. The tests and other runs of ours that the methods' notes cite mostly used earlier builds of the programs."], "on r²SCAN+rVV10": ["Aligned by the mean electrostatic potential, HSE06's valence-band top lies 0.23 eV below r²SCAN+rVV10's, and its conduction-band bottom 0.13 eV above r²SCAN+rVV10's, whose gap is 0.73 eV with the supercell's settings. Unless it is said below, a deep level stays put while those edges move, so its depth changes by that edge's shift.", "With r²SCAN+rVV10, VASP also relaxed the states that are stable or nearly so in a larger supercell, of 96 atoms whose images lie 15.0 Å apart, and corrected them likewise. That changed their energies by +0.09 eV at +1, +0.08 eV at 0, +0.12 eV at 0 with the electron trapped and +0.05 eV at −1. In that cell they and the perfect crystal were last relaxed with four k-points in place of one, which by itself changed their energies by up to 0.08 eV, except that a state with a trapped or a widely spread carrier kept one, and takes that change from a state without it. The results include those changes, while the structures and the relaxation that follows a capture are the first cell's. Any other charge takes the change of the nearest one that was repeated without a trapped carrier. Counting from the valence-band top, the first cell alone gave (+1/0) at 0.31 eV; (0/−1) at 0.88 eV.", "At a charge of +1, it has 4 Sb at 2.69 Å, where Ga had 4 Sb at 2.65 Å. At a charge of 0, with one unpaired electron and 86% of the atoms' spin on one Ti, it has 4 Sb at 2.71 Å, where Ga had 4 Sb at 2.65 Å. At a charge of −1, with two unpaired electrons and 88% of the atoms' spin on one Ti, it has 4 Sb at 2.73 Å, where Ga had 4 Sb at 2.65 Å.", "These energies put the crystal 4 meV per atom above its competing phases of other formulas, which is within the functional's error, so it is taken as level with them, which narrows the chemical potentials' range or fixes them.", "At a charge of +1 the defect can capture an electron from the conduction-band bottom, which frees 0.80 eV. The atoms then move, by 1.2 amu^½ Å in mass-weighted distance, and give 0.06 eV to phonons, so the emission peaks at 0.74 eV. They relax too little within the cell for the phonons' energy to be told from noise, but by a classical estimate the band is 0.13 eV wide at half its height at 300 K. As it came, that energy is 28 meV, for a Huang–Rhys factor of 2.2, which is only for information. The two states' parabolas cross 2.2 eV up, which is the classical barrier to capture without light. Any error in HSE06's gap passes into these energies. This isn't the light of a transition within Ti's own d or f shells, which wasn't calculated. With so little relaxation the barrier can't be told from noise either. In our tests of an earlier version of this method in GaN, emission peaks were 0.15 to 0.9 eV too low, or 4 to 26% of its gap.", "Where Ti has a partly filled d or f shell, its levels are less sure, since r²SCAN misplaces such a shell.", "At a charge of −2, where it isn't stable, the last carriers may be the band's own, which only so small a cell holds near the defect.", "The chemical potentials rest on energies at 0 K in r²SCAN+rVV10, by our DFT code, of the elements, the host and any competing phases, each relaxed within its symmetry and searched for lower magnetic states in small cells. Those phases were picked from lists of known and predicted crystals by earlier calculations and learned potentials' estimates, so one may have been missed. Unmeasured cells that seem to be only the host with a little of the guest weren't counted."], "on HSE06": ["Our DFT code then relaxed the perfect cell and five of the defect's structures in HSE06, on the same lattice but without dispersion forces. The perfect cell's atoms moved by up to 0.01 Å, which gained 0.00 eV, and the defect's structures were given the same moves beforehand. The valence-band top and the gap of 1.09 eV are HSE06's by our DFT code for the crystal's own cell, whose atoms were relaxed likewise, but on a k-mesh and with its symmetry kept. That hardly changed the gap.", "At each structure's end our DFT code searched for a lower electronic state, with the net spin free. The atoms were held in that search, so it can miss a state that is lower only once they have moved. For the states that count it found none more than 0.03 eV lower.", "With r²SCAN+rVV10, VASP also relaxed the states that are stable or nearly so in a larger supercell, of 96 atoms whose images lie 15.0 Å apart, and corrected them likewise. That changed their energies by +0.09 eV at +1, +0.08 eV at 0 and +0.05 eV at −1. In that cell they and the perfect crystal were last relaxed with four k-points in place of one, which by itself changed their energies by up to 0.08 eV, except that a state with a trapped or a widely spread carrier kept one, and takes that change from a state without it. HSE06 wasn't run in that cell, and its energies at those charges are given the same changes. Any other charge takes the change of the nearest one that was repeated without a trapped carrier. Where its own electron is spread and not trapped, that state takes the change of the one without it.", "As the Fermi level rises through the gap, the defect's charge goes from 0 to −1. (0/−1) lies 0.71 eV above the valence-band top and 0.38 eV below the conduction-band bottom. No positive state was found to be stable in the gap (though the crossing (+1/0) lies only 0.07 eV inside the valence band).", "Counting from the valence-band top, the study from r²SCAN+rVV10's energies, in the same gap, has (+1/0) at 0.29 eV; (0/−1) at 0.85 eV.", "At a charge of 0, with one unpaired electron and 94% of the atoms' spin on one Ti, it has 4 Sb at 2.72 Å, where Ga had 4 Sb at 2.65 Å. At a charge of −1, with two unpaired electrons and 85% of the atoms' spin on one Ti, it has 4 Sb at 2.75 Å, where Ga had 4 Sb at 2.65 Å.", "The defect's own relaxation in HSE06 gained 0.01 eV at +1, 0.00 eV at 0, 0.01 eV at −1 and 0.01 eV at −2.", "At a charge of −1 the defect can capture a hole from the valence-band top, which frees 0.71 eV. The atoms then move, by 1.9 amu^½ Å in mass-weighted distance, and give 0.08 eV to phonons, so the emission peaks at 0.63 eV. They relax too little within the cell for the phonons' energy to be told from noise, but by a classical estimate the band is 0.15 eV wide at half its height at 300 K. As it came, that energy is 28 meV, for a Huang–Rhys factor of 2.8, which is only for information. The two states' parabolas cross 1.3 eV up, which is the classical barrier to capture without light. Any error in HSE06's gap passes into these energies. This isn't the light of a transition within Ti's own d or f shells, which wasn't calculated. With so little relaxation the barrier can't be told from noise either. This hybrid's light, as it's calculated here, wasn't checked against measurement.", "Where Ti has a partly filled d or f shell, its levels are less sure, since its starting structures and spins come from semilocal functionals, and a hybrid too can misplace such a shell."], "on DD-RSH-CAM": ["Our DFT code then relaxed the perfect cell and five of the defect's structures in DD-RSH-CAM, on the same lattice but without dispersion forces. The perfect cell's atoms moved by up to 0.02 Å, which gained 0.02 eV, and the defect's structures were given the same moves beforehand. The valence-band top and the gap of 1.16 eV are DD-RSH-CAM's by our DFT code for the crystal's own cell, whose atoms were relaxed likewise, but on a k-mesh and with its symmetry kept. That narrowed the gap by 0.01 eV. DD-RSH-CAM's share of exact exchange falls from 100% at short range to 8% at long range, which is the inverse of the crystal's electronic permittivity, and is half way between at 0.4 Å.", "At each structure's end our DFT code searched for a lower electronic state, with the net spin free. The atoms were held in that search, so it can miss a state that is lower only once they have moved. For the states that count it found none more than 0.03 eV lower.", "With r²SCAN+rVV10, VASP also relaxed the states that are stable or nearly so in a larger supercell, of 96 atoms whose images lie 15.0 Å apart, and corrected them likewise. That changed their energies by +0.09 eV at +1, +0.08 eV at 0 and +0.05 eV at −1. In that cell they and the perfect crystal were last relaxed with four k-points in place of one, which by itself changed their energies by up to 0.08 eV, except that a state with a trapped or a widely spread carrier kept one, and takes that change from a state without it. DD-RSH-CAM wasn't run in that cell, and its energies at those charges are given the same changes. Any other charge takes the change of the nearest one that was repeated without a trapped carrier. Where its own electron is spread and not trapped, that state takes the change of the one without it.", "As the Fermi level rises through the gap, the defect's charge goes from 0 to −1. (0/−1) lies 0.59 eV above the valence-band top and 0.57 eV below the conduction-band bottom. No positive state was found to be stable in the gap (though the crossing (+1/0) lies only 0.26 eV inside the valence band).", "Counting from the valence-band top, the study from r²SCAN+rVV10's energies, in HSE06's gap of 1.1 eV, has (+1/0) at 0.29 eV; (0/−1) at 0.85 eV. That puts (+1/0) 0.80 eV and (0/−1) 0.24 eV below HSE06's conduction-band bottom.", "At a charge of 0, with one unpaired electron and 94% of the atoms' spin on one Ti, it has 4 Sb at 2.73 Å, where Ga had 4 Sb at 2.66 Å. At a charge of −1, with two unpaired electrons and 87% of the atoms' spin on one Ti, it has 4 Sb at 2.76 Å, where Ga had 4 Sb at 2.66 Å.", "In DD-RSH-CAM some of the charge is in a band at a charge of −2, so that state is left out.", "The defect's own relaxation in DD-RSH-CAM gained 0.01 eV at +1, 0.00 eV at 0 and 0.01 eV at −1.", "At a charge of −1 the defect can capture a hole from the valence-band top, which frees 0.59 eV. The atoms then move, by 2.1 amu^½ Å in mass-weighted distance, and give 0.09 eV to phonons, so the emission peaks at 0.51 eV. They relax too little within the cell for the phonons' energy to be told from noise, but by a classical estimate the band is 0.16 eV wide at half its height at 300 K. As it came, that energy is 26 meV, for a Huang–Rhys factor of 3.3, which is only for information. The two states' parabolas cross 0.74 eV up, which is the classical barrier to capture without light. Any error in DD-RSH-CAM's gap passes into these energies. This isn't the light of a transition within Ti's own d or f shells, which wasn't calculated. With so little relaxation the barrier can't be told from noise either. This hybrid's light, as it's calculated here, wasn't checked against measurement.", "Where Ti has a partly filled d or f shell, its levels are less sure, since its starting structures and spins come from semilocal functionals, and a hybrid too can misplace such a shell."]}, "run_times": ["HSE06 single point, with a search for lower states, in our DFT code, 2 runs (48 atoms): 322 to 1,169 s each on 8 vCPUs (Intel Xeon).", "HSE06 relaxation, with a search for lower states, in our DFT code, 6 runs (48 atoms): 96 to 791 s each on 8 vCPUs (AMD EPYC, Intel Xeon).", "HSE06 band edges of the host in our DFT code, 2 runs (4 atoms): 9 to 13 s each on 16 vCPUs (AMD EPYC, Intel Xeon).", "HSE06 relaxation of the host's own cell in our DFT code (4 atoms): 20 s on 8 vCPUs (Intel Xeon).", "DD-RSH-CAM single point, with a search for lower states, in our DFT code, 2 runs (48 atoms): 326 to 893 s each on 8 vCPUs (AMD EPYC, Intel Xeon).", "DD-RSH-CAM relaxation, with a search for lower states, in our DFT code, 6 runs (48 atoms): 146 to 1,585 s each on 8 vCPUs (AMD EPYC, Intel Xeon).", "DD-RSH-CAM band edges of the host in our DFT code, 2 runs (4 atoms): 12 s each on 16 vCPUs (AMD EPYC).", "DD-RSH-CAM relaxation of the host's own cell in our DFT code (4 atoms): 11 s on 8 vCPUs (AMD EPYC).", "HSE06 single point of a reference in our DFT code, 2 runs (2 to 4 atoms): 21 to 31 s each on 8 vCPUs (AMD EPYC).", "r²SCAN+rVV10 single point, with a search for lower states, in our DFT code, 4 runs (48 atoms): 51 to 97 s each on 8 vCPUs (AMD EPYC).", "r²SCAN+rVV10 single point of a reference in our DFT code, 2 runs (2 to 4 atoms): 5 to 6 s each on 8 vCPUs (AMD EPYC).", "G₀W₀ of the host in our DFT code (4 atoms): 18 s on 16 vCPUs (Intel Xeon).", "G₀W₀ of a doped supercell in our DFT code (48 atoms): 58 s on 16 vCPUs (AMD EPYC)."]}